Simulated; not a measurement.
{"material": "5 layers of MoS₂, stacked as AbA BaB CbC BaB AbA", "series": ["5 layers of MoS₂: the stacking changes"], "method": "Plane-wave PAW DFT in VASP, with static nuclei and a dipole correction, for a free-standing stack. It's relaxed in r²SCAN+rVV10 at 380 eV and 12×12 k-points, and again in each of rev-vdW-DF2, optB86b-vdW and LDA, on that method's own lattice. The lattice is the lone layer's. HSE06-D3(BJ) gives single points on the r²SCAN+rVV10 structures, at 350 eV and 6×6 k-points. Levels are generalised Kohn–Sham ones, on the mesh and the lines of symmetry, or for HSE06 on its mesh and at the main method's edges and valleys. Spin–orbit coupling is left out unless it's named, and starts with spin were tried in r²SCAN+rVV10. Each layer's type of structure is assumed, and it may never have been made in that form. The stacking is chosen, and keeps its threefold symmetry. It needn't be the lowest. The FFT grids are set by hand, so that compared runs share them, and VASP warns wherever one is under its accurate size.", "definitions": "A stacking's letters are its planes' sites from the bottom, with capitals for the anions and a space between layers. Two layers are parallel if the sites run the same way from the first plane of each to its second. The binding energy is against the layers alone on the same lattice, per area of one interface, and a spacing is between the facing planes of atoms. The potential's step is the electrostatic potential in the vacuum above less that below, and so is positive where the dipole points up. An electron's vacuum level is that much higher below than above. The polarisation is the dipole per area, which is ε₀ times the step. The moved electrons are those that cross the middle of a gap as the layers are put together.", "known_errors": ["Against measurements, r²SCAN+rVV10's mean absolute error, as a share of their mean, is 16% for the steps of BN's and four dichalcogenides' parallel stacks of 2 to 6 layers (chiefly Wang et al., arXiv:2108.07659, and Cao et al., arXiv:2407.20303; 14 values, mostly too low; 18% in changes between like cases, with 13 of 16 the right way; mark met); 0.3% for hexagonal layers' lattice constants, against their bulk crystals' (11 values, mostly too high; 2.2% in changes between like cases, with 53 of 53 the right way; mark met); 1.6% for the distances between layers' middles, against their bulk crystals' (13 values, mostly too high; 3.4% in changes between like cases, with 67 of 67 the right way; mark met). The marks are our own, and were set beforehand.", "r²SCAN+rVV10's steps are 10% off measured ones in bilayers and 20% in thicker stacks, for BN and dichalcogenides. It puts MoS₂'s above those of WS₂, MoSe₂ and WSe₂, where the one study of all four puts it lowest.", "The LDA has no long-range dispersion. Its binding energies in an early sample of bilayers differ from r²SCAN+rVV10's by 34% (144 cases, mostly below, and 50% at worst).", "Band edges and gaps weren't checked against measurements. These methods' gaps, HSE06's included, are usually under a free layer's quasiparticle gap."], "layers": [{"layer": "MoS₂", "structure": "trigonal prismatic (H)", "r²SCAN+rVV10": {"own_lattice_constant_A": 3.171, "strain_percent": 0.0, "size_of_its_own_step_V": 0.0}}], "each_layer_against_the_one_below": ["antiparallel", "parallel", "parallel", "antiparallel"], "lattice_constant_A": {"r²SCAN+rVV10": 3.171, "rev-vdW-DF2": 3.163, "optB86b-vdW": 3.161, "LDA": 3.12}, "binding_energy_meV_per_A2": {"r²SCAN+rVV10": 22.25, "LDA": 12.73}, "spacings_from_the_bottom_A": {"r²SCAN+rVV10": [3.117, 3.091, 3.091, 3.117], "rev-vdW-DF2": [3.041, 3.017, 3.017, 3.041], "optB86b-vdW": [3.059, 3.038, 3.038, 3.059], "LDA": [2.925, 2.898, 2.898, 2.925]}, "potential's_step_mV": {"r²SCAN+rVV10": 0.0, "rev-vdW-DF2": 0.0, "optB86b-vdW": 0.0, "LDA": 0.0, "HSE06-D3(BJ)": 0.0}, "methods_agree_on_its_sign": "too small to tell", "polarisation_pC_per_m": {"r²SCAN+rVV10": 0.0, "rev-vdW-DF2": 0.0, "optB86b-vdW": 0.0, "LDA": 0.0, "HSE06-D3(BJ)": 0.0}, "rise_of_the_mean_potential_at_the_atoms_from_each_layer_to_the_next_mV": {"r²SCAN+rVV10": [8.6, 56.2, -56.2, -8.6], "rev-vdW-DF2": [10.3, 62.3, -62.3, -10.3], "rev-vdW-DF2 with spin–orbit coupling": [10.3, 62.3, -62.3, -10.3], "optB86b-vdW": [9.1, 58.2, -58.2, -9.1], "LDA": [15.4, 81.7, -81.7, -15.4], "HSE06": [7.5, 51.5, -51.5, -7.5]}, "electrons_moved_up_across_each_gap_1e12_per_cm2": {"r²SCAN+rVV10": [-0.05, -1.81, 1.81, 0.05]}, "gap_eV": {"r²SCAN+rVV10": 1.095, "rev-vdW-DF2": 0.946, "rev-vdW-DF2 with spin–orbit coupling": 0.923, "optB86b-vdW": 0.98, "LDA": 0.812, "HSE06": 1.505}, "valence_and_conduction_edges_against_the_vacuum_above_eV": {"r²SCAN+rVV10": [-5.539, -4.444], "rev-vdW-DF2": [-5.554, -4.608], "rev-vdW-DF2 with spin–orbit coupling": [-5.551, -4.628], "optB86b-vdW": [-5.527, -4.547], "LDA": [-5.453, -4.641], "HSE06": [-5.775, -4.27]}, "their_places": {"r²SCAN+rVV10": ["Γ, with 6%, 26%, 35%, 26% and 6% on the layers from the bottom", "K, with 0%, 0%, 100%, 0% and 0% on the layers from the bottom"], "rev-vdW-DF2 with spin–orbit coupling": ["Γ, with 6%, 27%, 35%, 27% and 6% on the layers from the bottom", "0.53 of the way from Γ to K, with 7%, 23%, 40%, 23% and 7% on the layers from the bottom"], "HSE06": ["Γ, with 6%, 26%, 36%, 26% and 6% on the layers from the bottom", "K, with 0%, 0%, 100%, 0% and 0% on the layers from the bottom"]}, "r²SCAN+rVV10_structure": {"cell_A": [[2.7463, -1.5856, 0.0], [2.7463, 1.5856, 0.0], [0.0, 0.0, 43.0]], "fractional_positions": {"S": "0.0000 0.0000 0.1744; 0.0000 0.0000 0.2469; 0.3333 0.3333 0.3194; 0.3333 0.3333 0.3919; 0.6667 0.6667 0.4638; 0.6667 0.6667 0.5362; 0.3333 0.3333 0.6081; 0.3333 0.3333 0.6806; 0.0000 0.0000 0.7531; 0.0000 0.0000 0.8256", "Mo": "0.3333 0.3333 0.2106; 0.0000 0.0000 0.3557; 0.3333 0.3333 0.5000; 0.0000 0.0000 0.6443; 0.3333 0.3333 0.7894"}}, "run_times": ["r²SCAN+rVV10 relaxation in VASP, 3 runs (3 atoms): 91 to 119 s each on 8 vCPUs (AMD EPYC).", "r²SCAN+rVV10 relaxation in VASP (15 atoms): 885 s on 16 vCPUs (AMD EPYC).", "r²SCAN+rVV10 single point and bands in VASP (15 atoms): 252 s on 32 vCPUs (AMD EPYC).", "rev-vdW-DF2 relaxation in VASP, 3 runs (3 to 15 atoms): 71 to 649 s each on 8 vCPUs (AMD EPYC).", "rev-vdW-DF2 single point and bands in VASP (15 atoms): 204 s on 16 vCPUs (Intel Xeon).", "rev-vdW-DF2 single point and bands with spin–orbit coupling in VASP (15 atoms): 846 s on 32 vCPUs (AMD EPYC).", "optB86b-vdW relaxation in VASP, 3 runs (3 to 15 atoms): 59 to 508 s each on 8 vCPUs (AMD EPYC).", "optB86b-vdW single point and bands in VASP (15 atoms): 233 s on 16 vCPUs (AMD EPYC).", "LDA relaxation in VASP, 3 runs (3 to 15 atoms): 29 to 757 s each on 8 vCPUs (AMD EPYC).", "LDA single point and bands in VASP (15 atoms): 184 s on 16 vCPUs (Intel Xeon).", "r²SCAN+rVV10 single points with spin in VASP (15 atoms): 1,179 s on 16 vCPUs (Intel Xeon).", "r²SCAN+rVV10 single points of the layers, together and alone, in VASP (15 atoms): 555 s on 16 vCPUs (AMD EPYC).", "HSE06-D3(BJ) single point in VASP (15 atoms): 1,099 s on 32 vCPUs (AMD EPYC)."]}